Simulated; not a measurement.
{"formula": "Na2IrO3", "space_group": "C2/m", "property": "relaxed structure and ground state", "method": {"name": "vdW-DF-cx", "program": "VASP 6.6.1", "in_general": "The crystal is relaxed with density functional theory in VASP, a plane-wave PAW code, using vdW-DF-cx, a nonlocal van der Waals functional, with spin. DFT starts from a learned potential's guess (PET-MAD or PET-OMat) where that lies near the starting structure, and from the starting structure too where the guess goes far. A few collinear magnetic orders are tried wherever a moment survives, and the relaxation keeps the starting symmetry unless such an order lowers it. All this is at 0 K, for perfectly ordered crystals, without zero-point energy, spin–orbit coupling or a Hubbard U. VASP gives the energies, forces and stresses, and our own optimiser moves the atoms and the cell, with the stress corrected for the finite cutoff.", "caveats": ["The ground state's runs didn't search the filling of the open d or f shell, so a state of lower energy, perhaps with a gap, may have been missed."]}, "caution": "Some of these results are doubtful; see the notes after them.", "structure": {"cell": {"a": 5.489, "b": 9.479, "c": 5.584, "beta": 109.47}, "sites": [["Na", "2a", 0, 0, 0], ["Na", "2d", 0, 0.5, 0.5], ["Na", "4g", 0, 0.3403, 0], ["Ir", "4h", 0, 0.1669, 0.5], ["O", "4i", 0.2027, 0, 0.7061], ["O", "8j", 0.2463, 0.1846, 0.296]], "relaxed_in": "vdW-DF-cx", "starting_structure": "a calculated one from the Materials Project", "before_relaxation": {"space_group": "C2/m", "cell": {"a": 5.477, "b": 9.47, "c": 5.533, "beta": 109.67}, "sites": [["Na", "2a", 0, 0, 0], ["Na", "2d", 0, 0.5, 0.5], ["Na", "4g", 0, 0.3405, 0], ["Ir", "4h", 0, 0.1669, 0.5], ["O", "4i", 0.204, 0, 0.709], ["O", "8j", 0.2453, 0.1843, 0.2928]]}}, "values": {"volume_Å3_per_atom": 11.41, "density_g_per_cm3": 6.94, "formation_energy_eV_per_atom": -1.266, "band_gap_eV": 0.0, "magnetic_order": "ferromagnetic", "net_spin_moment_μB_per_formula_unit": 1.0, "largest_atomic_spin_moment_μB": 0.45}, "notes_on_the_results": {"notes": ["Relaxed Na₂IrO₃: space group C2/m, 12 atoms in the primitive cell, 11.41 Å³ per atom, 6.94 g/cm³", "Neighbours: Na1 has 6 O (2 at 2.27 and 4 at 2.48 Å) [NaO₆ octahedron, angles 79 to 101°]. Na2 has 6 O at 2.29 Å [NaO₆ octahedron, angles 80 to 100°]. Na3 has 6 O (2 at 2.29, 2 at 2.42 and 2 at 2.50 Å) [NaO₆ octahedron, angles 78 to 103°]. Ir has 6 O (4 at 2.04 and 2 at 2.05 Å) [IrO₆ octahedron, angles 78 to 95°]. O1 has 2 Ir at 2.05 Å (101° apart) and 4 Na (1 at 2.27, 1 at 2.29 and 2 at 2.42 Å). O2 has 2 Ir at 2.04 Å (102° apart) and 4 Na (2 at 2.29, 1 at 2.48 and 1 at 2.50 Å). The shortest Na–Na distance is 3.03 Å, Na–Ir 3.16 Å and Ir–Ir 3.16 Å.", "Formation energy: −1.266 eV per atom, from bcc Na (space group Im-3m), fcc Ir (space group Fm-3m) and O₂ molecules.", "Magnetism: undecided, since the lowest states are too close to rank with confidence. One has opposed spins and no net moment, and the results here are for another, which is ferromagnetic, with a net moment of 1.00 μB per formula unit (μ₀M = 0.170 T). The moments within atomic spheres, whose radii are about 0.4 of each atom's shortest bond and so grow with it, are Ir 0.45, O1 0.10, O2 0.12 μB.", "No state is clearly lower than this one, of those found from 14 collinear starts. On the structure relaxed from parallel spins, rougher runs with fewer k-points give the states these energies in meV per Ir, by the share of Ir–Ir pairs that are opposed: none at 3.16 Å and all at 5.57 Å, −0.2; parallel, 0; 1/3 at 3.16 Å and all at 5.57 Å, +22; 1/3 at 3.16 Å and 3/4 at 5.57 Å, +24. With the full k-points, and relaxed only where that promised a gain, the best other state lies 0.2 meV per Ir lower. That is within these runs' error, and here parallel spins are shown. The list leaves out further states, from +24 up.", "Band gap (vdW-DF-cx): none, so it is a metal. The density of states at the Fermi level, averaged over about 0.1 eV, is 0.57 per eV per atom. Its spin polarisation is 95%, in favour of the minority spin. It is a half-metal: the majority spin has a gap of 1.81 eV, with the Fermi level 0.07 eV above the gap's lower edge."]}, "run_times": {"this_calculation": ["VASP, vdW-DF-cx single point, 9 runs (12 atoms): from 37 s (96 k-points, light settings) to 4.0 min (392 k-points, spin-polarised) on 16 vCPUs (AMD EPYC), summing to 20 min.", "VASP, vdW-DF-cx single point, 12 runs (spin-polarised): from 1.7 min (24 atoms, 48 k-points, light settings) to 8.2 min (48 atoms, 24 k-points, light settings) on 32 vCPUs, summing to 45 min.", "The learned potential PET-OMat, finite-difference Hessian to precondition DFT's relaxation (12 atoms): 10 s on 4 vCPUs (AMD EPYC).", "VASP, vdW-DF-cx relaxation (12 atoms, 160 k-points, spin-polarised, 3 steps): 4.6 min on 16 vCPUs (AMD EPYC).", "VASP, vdW-DF-cx single point with band energies (12 atoms, 392 k-points, bands at 248 k-points, spin-polarised): 6.9 min on 16 vCPUs (Intel Xeon).", "Together these used 33 vCPU-hours."]}}